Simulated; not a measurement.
{"formula": "Ti5Mn4Rh", "space_group": "P4/mmm", "property": "Bader charges", "method": {"name": "r²SCAN, with Bader's analysis of the density", "program": "our DFT code", "known_error": "In our tests on over 100 crystals, our DFT code's and VASP's mean charges of an element differed by 0.01 e in the median, and by about 0.3 e at most, in perchlorates, where our DFT code's match a calculation with all the electrons."}, "notes": ["Sites are numbered by element in the order of the structure's list, and are given only where an element's atoms differ by 0.05 e or more.", "A Bader charge is not an oxidation state: in a salt it's usually smaller, and in an alloy it also counts how the atoms share the space.", "Our own script averages the atoms' charges, and gives any maximum of the density on a bond between two like atoms of a non-metal or metalloid to those atoms.", "Electrons between the atoms, as in an electride, count as an atom's unless the density has a maximum there.", "The remaining notes are on the crystal's structure and ground state.", "r²SCAN can give a metal moments that are too large, or that the real one lacks, and can choose the wrong order."], "caution": "The crystal's structure or ground state is in some doubt; see the notes after the results.", "structure": {"cell": {"a": 3.01, "c": 15.162}, "sites": [["Ti", "1a", 0, 0, 0], ["Ti", "2g", 0, 0, 0.204], ["Ti", "2g", 0, 0, 0.3931], ["Mn", "2h", 0.5, 0.5, 0.0998], ["Mn", "2h", 0.5, 0.5, 0.3001], ["Rh", "1d", 0.5, 0.5, 0.5]], "relaxed_in": "r²SCAN", "starting_structure": "a calculated one from the Open Quantum Materials Database"}, "values": {"mean_charges_e": {"Ti": 1.18, "Mn": -1.12, "Rh": -1.46}, "charges_of_unlike_sites_e": {"Ti1": 1.08, "Ti2": 1.14, "Ti3": 1.28, "Mn1": -1.05, "Mn2": -1.18}, "mean_basin_volumes_Å3": {"Ti": 10.1, "Mn": 16.8, "Rh": 19.8}}, "ground_state": {"method": "r²SCAN", "program": "our DFT code", "energy_above_hull_meV_per_atom": 4, "magnetic_order": "antiferromagnetic", "kind_of_order_is_decided_in_this_method": false}, "notes_on_the_results": {"notes": ["The remaining notes are on the crystal's structure and ground state.", "The magnetic order is undecided, since the lowest states are too close to rank with confidence."]}, "run_times": {"this_property": ["Our DFT code, r²SCAN single point with Bader charges (20 atoms, 338 k-points, spin-polarised): 1.9 min on 16 vCPUs (AMD EPYC)."]}}